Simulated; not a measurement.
{"formula": "Ti2TaGe", "space_group": "P4/mmm", "property": "relaxed structure and formation energy", "method": {"name": "r²SCAN", "program": "dft", "known_error": "On alloys and other crystals with few anions or none in our tests, it missed measured formation enthalpies by 0.05 eV per atom and volumes by 1.5% on average. Its competing phases and elements may have used any of our builds. Put on one zero, their energies agreed within 0.13 meV per atom in nine of ten, but about one magnetic run in fifty ended in another state."}, "notes": ["A learned potential took the relaxation's first steps, and DFT finished it. No distortion of lower symmetry was looked for, except any that an order of spins or orbitals brings, so the crystal may be unstable against one.", "The values with spin–orbit coupling rest on a further run, with no atom moved. All the others leave it out.", "The hull is built from a list of measured and predicted phases of these elements, in the same method. Most of those were relaxed by a learned potential and then loosely by DFT, which in a few left the potential's cell as it was.", "In our tests the cohesive energies of 22 transition metals missed by 0.4 eV per atom on average, and a compound carries its elements' errors in proportion.", "The states at the Fermi level are averaged over about 0.1 eV.", "The formation energy is relative to ω-Ti (lower in r²SCAN than its usual form), bcc Ta and diamond Ge.", "Our list of phases has no other structure of this formula, so none was compared."], "structure": {"cell": {"a": 3.341, "c": 5.858}, "sites": [["Ti", "2g", 0, 0, 0.2601], ["Ta", "1c", 0.5, 0.5, 0], ["Ge", "1d", 0.5, 0.5, 0.5]], "relaxed_in": "r²SCAN", "before_relaxation": {"source": "a calculated one from the Alexandria database", "space_group": "P4/mmm", "cell": {"a": 3.349, "c": 5.892}, "sites": [["Ti", "2g", 0, 0, 0.2596], ["Ta", "1c", 0.5, 0.5, 0], ["Ge", "1d", 0.5, 0.5, 0.5]]}}, "values": {"formation_energy_eV_per_atom": -0.388, "energy_above_hull_meV_per_atom": 117, "cohesive_energy_eV_per_atom": 5.69, "band_gap_eV": 0.0, "states_at_fermi_level_per_eV_per_atom": 0.77, "unenhanced_sommerfeld_coefficient_mJ_per_K2_per_mol_of_atoms": 1.83, "density_g_per_cm3": 8.87, "volume_Å3_per_atom": 16.35, "magnetic_order": "none", "formation_energy_with_spin_orbit_eV_per_atom": -0.389, "band_gap_with_spin_orbit_eV": 0.0, "states_at_fermi_level_with_spin_orbit_per_eV_per_atom": 0.77, "dimensions_of_bonding": 3, "is_polar": false, "nearest_neighbours_Å": {"Ti–Ge": 2.75, "Ti–Ta": 2.81}, "neighbours": {"Ti": "4 Ge at 2.75 Å, 6 Ti (1 at 2.81, 1 at 3.05 and 4 at 3.34 Å) and 4 Ta at 2.81 Å", "Ta": "8 Ti at 2.81 Å, 2 Ge at 2.93 Å and 4 Ta at 3.34 Å", "Ge": "8 Ti at 2.75 Å and 2 Ta at 2.93 Å"}, "shortest_distances_of_other_pairs_Å": {"Ge–Ge": 3.34}, "lowest_mixture_of_other_formulas": [{"formula": "Ti2Ge", "space_group": "P-62m", "share_of_atoms": 0.75, "formation_energy_eV_per_atom": -0.67, "structure_is_from": "Alexandria"}, {"formula": "Ta", "space_group": "P-42_1m", "share_of_atoms": 0.25, "formation_energy_eV_per_atom": -0.01, "lies_below_the_elements_reference": true, "structure_is_from": "the Materials Project"}], "energy_above_that_mixture_meV_per_atom": 117}, "notes_on_the_results": {"notes": ["No lower state came from starting with parallel or opposed spins."]}, "run_times": {"relaxation_and_ground_state": ["The learned potential PET-MAD, first guess at the structure, which DFT may not use (4 atoms): 13 s on 4 vCPUs (AMD EPYC).", "r²SCAN single point, 16 runs: from 7 s (4 atoms, 486 k-points, light settings) to 25 s (8 atoms, 256 k-points, spin-polarised, light settings) on 4 vCPUs (Intel Xeon), summing to 3.9 min.", "r²SCAN relaxation (4 atoms, 576 k-points, 6 steps): 20 s on 4 vCPUs (Intel Xeon).", "r²SCAN relaxation (4 atoms, 3,136 k-points, 5 steps): 8 s on 16 vCPUs (Intel Xeon).", "r²SCAN single point with band energies (4 atoms, 648 k-points, bands at 306 k-points): 13 s on 4 vCPUs (Intel Xeon).", "r²SCAN single point with density of states (4 atoms, 2,250 k-points): 26 s on 4 vCPUs (Intel Xeon).", "r²SCAN+SOC single point with density of states (4 atoms, 2,250 k-points): 14 s on 16 vCPUs (AMD EPYC).", "Together these used 26 vCPU-minutes."]}}